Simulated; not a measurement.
{"formula": "Sc3Fe", "space_group": "Cmcm", "property": "altermagnetism and spin splitting", "method": {"name": "r²SCAN", "program": "dft", "known_error": "Its classing of a given order agreed with a second analysis for all 137 antiferromagnets in our tests, so it is as sure as the calculated order and structure."}, "notes": ["The remaining notes are on the crystal's structure and ground state.", "r²SCAN puts the magnetic metals Cr, Fe and Co too low in energy beside many of their compounds, so one that has been made can seem unstable, most of all where that element is among its competing phases.", "r²SCAN can give a metal moments that are too large, or that the real one lacks, and can choose the wrong order."], "caution": "The crystal's structure or ground state is in some doubt; see the notes after the results.", "values": {"is_altermagnet": false, "largest_spin_moment_within_a_sphere_μB": 2.04}, "structure": {"cell": {"a": 3.487, "b": 11.304, "c": 8.444}, "sites": [["Sc", "4c", 0, 0.0673, 0.25], ["Sc", "8f", 0, 0.3581, 0.0613], ["Fe", "4c", 0, 0.7416, 0.25]], "relaxed_in": "r²SCAN", "starting_structure": "a calculated one from the Alexandria database"}, "ground_state": {"method": "r²SCAN", "program": "dft", "energy_above_hull_meV_per_atom": 80, "magnetic_order": "antiferromagnetic"}, "notes_on_the_results": {"notes": ["In the calculated order, spins are parallel out to 3.49 Å, and opposed in all of the Fe–Fe pairs at 4.57 Å and in none at 5.91 Å. The real crystal's pattern can be another.", "It isn't an altermagnet, since an inversion takes one spin's atoms to the other's, which makes the two spins' bands the same at every k-point. None of the orders that were searched is one.", "The remaining notes are on the crystal's structure and ground state.", "Against the structure on which the magnetic orders were first compared, the lowest one's relaxation strains the crystal by up to 3.0%."]}}